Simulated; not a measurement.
{"formula": "C4H8N2O", "space_group": "P2_1/c", "property": "spin–orbit splittings at the band edges", "method": {"name": "r²SCAN with spin–orbit coupling", "program": "dft", "known_error": "In our tests on 11 semiconductors with no atom heavier than tellurium, r²SCAN's split-off energies were typically 5% under the measured ones (in Carrier and Wei, arXiv:cond-mat/0403409), while its gaps are usually too narrow, and its spin splittings have had only one test against measurement (Sakano et al., arXiv:1205.3005)."}, "notes": ["The bands, and so the gap, were made self-consistent with spin–orbit coupling, with no atom moved.", "The crystal has an inversion, which with time reversal keeps every level twofold, so no band's spins are split.", "The remaining notes are on the crystal's structure and ground state.", "In a crystal of molecules, the gap in r²SCAN+rVV10 was typically 35 to 45% narrower than by G₀W₀ in our tests."], "caution": "The crystal's structure or ground state is in some doubt; see the notes after the results.", "structure": {"cell": {"a": 7.075, "b": 9.288, "c": 7.775, "beta": 115.52}, "sites": [["C", "4e", 0.1989, 0.0197, 0.2523], ["C", "4e", 0.2381, 0.6121, 0.0432], ["C", "4e", 0.287, 0.1361, 0.5717], ["C", "4e", 0.2957, 0.0751, 0.7593], ["H", "4e", 0.065, 0.088, 0.1673], ["H", "4e", 0.1721, 0.2227, 0.5146], ["H", "4e", 0.1745, 0.5883, 0.6916], ["H", "4e", 0.1578, 0.1078, 0.7789], ["H", "4e", 0.339, 0.0652, 0.2463], ["H", "4e", 0.2616, 0.6515, 0.3119], ["H", "4e", 0.4397, 0.1767, 0.5889], ["H", "4e", 0.4362, 0.1107, 0.882], ["O", "4e", 0.204, 0.7352, 0.9743], ["N", "4e", 0.2247, 0.0119, 0.4461], ["N", "4e", 0.2974, 0.58, 0.2306]], "relaxed_in": "r²SCAN+rVV10", "starting_structure": "a measured one from the Crystallography Open Database"}, "values": {"r²SCAN_gap_without_the_coupling_eV": 5.25, "r²SCAN_gap_with_the_coupling_eV": 5.25, "valence_top_at": "Γ", "conduction_bottom_at": "Γ", "valence_spin_splitting_meV": 0, "valence_spin_splitting_coefficient_α_eV_Å": 0, "conduction_spin_splitting_meV": 0, "conduction_spin_splitting_coefficient_α_eV_Å": 0}, "ground_state": {"method": "r²SCAN+rVV10", "program": "dft", "energy_above_hull_meV_per_atom": 118, "magnetic_order": "none"}, "notes_on_the_results": {"notes": ["Without the coupling, neither edge is a threefold level that lies clear of the other bands, so no split-off energy is given.", "The remaining notes are on the crystal's structure and ground state.", "Its volume ends 8% smaller and its cell's a ends 7% shorter than in the measured structure from which it began. The calculation leaves out thermal and zero-point expansion.", "Another structure of this formula, a measured one (COD 2218069) in space group Pnma, made of separate C₄H₈ON₂ molecules whose atoms are bonded differently, lies 32 meV per atom below the crystal."]}, "run_times": {"this_property": ["r²SCAN single point, 2 runs (60 atoms): 7 s (24 k-points) and 17 s (90 k-points) on 16 vCPUs (Intel Xeon).", "r²SCAN single point with band energies, 2 runs (60 atoms, 24 k-points): 13 s (bands at 5 k-points) and 31 s (bands at 66 k-points) on 16 vCPUs (AMD EPYC).", "r²SCAN+SOC single point with band energies (60 atoms, 24 k-points, with a search for the band edges): 12 min on 16 vCPUs (Intel Xeon).", "Together these used 3.6 vCPU-hours."]}}